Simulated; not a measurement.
{"formula": "Tl2BrCl", "space_group": "Fm-3m", "property": "effective masses", "method": {"name": "r²SCAN+rVV10 without spin–orbit coupling or phonons, as the bare bands' conductivity masses, averaged over each edge's carriers at 300 K", "program": "The DFT code and BoltzTraP2 26.3.1", "known_error": "Without spin–orbit coupling, masses in compounds of Tl, Pb, Bi, Po or At can be far off, and in our tests on two lead chalcogenides were about four times the measured ones or more."}, "notes": ["The distance to the next band is the least at one k-point, among the states within 0.1 eV of the edge.", "Spin–orbit coupling on its heavy atoms can change the masses markedly.", "The remaining notes are on the crystal's structure and ground state.", "Without spin–orbit coupling, the gap in r²SCAN+rVV10 of a halide of Tl or Pb is typically about 10% too narrow.", "With spin–orbit coupling a gap in r²SCAN+rVV10 is usually too narrow, so it needn't be nearer the real one than the gap without."], "caution": "Some of these results are doubtful; see the notes after them.", "structure": {"cell": {"a": 7.746}, "sites": [["Tl", "8c", 0.25, 0.25, 0.25], ["Br", "4a", 0, 0, 0], ["Cl", "4b", 0.5, 0.5, 0.5]], "relaxed_in": "r²SCAN+rVV10", "starting_structure": "a calculated one from the Alexandria database"}, "values": {"electron_mass_mₑ": 0.23, "electron_density_of_states_mass_mₑ": 0.48, "effective_density_of_conduction_states_at_300_K_per_cm3": 8.4e+18, "conduction_bottom_at": "X", "distance_to_the_next_conduction_band_eV": 2.82, "hole_mass_mₑ": 0.43, "hole_density_of_states_mass_mₑ": 0.88, "effective_density_of_valence_states_at_300_K_per_cm3": 2.1e+19, "valence_top_at": "X", "distance_to_the_next_valence_band_eV": 1.08}, "ground_state": {"method": "r²SCAN+rVV10", "program": "dft", "energy_above_hull_meV_per_atom": 6, "magnetic_order": "none"}, "notes_on_the_results": {"notes": ["With spin–orbit coupling the conduction bottom is at Γ, so the electrons' masses may differ from these."]}, "run_times": {"this_property": ["r²SCAN+rVV10 single point with band energies, 6 runs (4 atoms, 5×5×5 k-mesh): from 5 s (bands at 22 k-points) to 13 s (bands at 320 k-points) on 4 vCPUs (Intel Xeon), summing to 51 s.", "BoltzTraP2, band interpolation and Boltzmann transport (4 atoms, 4 bands, 264 irreducible k-points): 10 s on 4 vCPUs (Intel Xeon).", "Together these used 4.1 vCPU-minutes."]}}